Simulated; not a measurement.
{"material": "amorphous Ta₈₀Hf₂₀ oxide", "family": "amorphous high-κ oxides", "design": {"base": "Ta", "second": "Hf", "second_percent": 20, "third": null, "third_percent": 0, "fourth": null, "fourth_percent": 0, "nitrogen": 0}, "nominal_atomic_percent": {"Hf": 5.88, "O": 70.59, "Ta": 23.53}, "method": "One cell of this glass, which learned potentials quenched from the melt and DFT then relaxed. One cell's values scatter about the glass's. Springs kept the hot anions from pairing. So fast a quench leaves more disorder than a real glass has, and the composition may really crystallise or unmix. VASP then calculated the cells in r²SCAN+rVV10 at one k-point, without spin. A cell counts as relaxed if no force is over 0.15 eV/Å. A learned potential proposes how the ions follow a strain or a field, and directions in which it slides are pinned. That can leave one cell's modulus a fifth too high. The moduli are Voigt's averages, an upper bound. Neighbours are counted within 1.32 times the cation's usual distance to its three nearest anions, and their means are over the cations. The mean bond length averages each kind of bond's median. The formation energy is from the elements' crystals and molecules, whose runs had their own cutoff and k-meshes, with no correction. The electrons' responses are plain r²SCAN's. The spectrum is of independent electrons on a finer mesh, with the empty bands raised by HSE06's shift. Tauc's line is fitted where α is 30,000 to 200,000 per cm, and no gap is given where it ends well below the cells' lowest transitions. The index is at 633 nm, from ε∞ in a finite field, with that spectrum's dispersion.", "check_against_measurements": {"summary": "Against measurements on dense films and bulk glasses of oxides and oxynitrides, this method's mean error, and its root-mean-square error in a change, were: density 1% low and 5% (45 cases); Young's modulus 18% low and 21% (29 cases); index 1% high and 3% (34 cases); dielectric constant κ 3% low and 37% (76 cases); Tauc gap 13% low and 23% (31 cases, and 1 with no value). Over amorphous materials of all sorts, they were 1% high and 2% for 50 bond lengths, and 1% high and 13% for 53 coordination numbers. No formation energy or thermal conductivity was compared.", "properties": {"density": {"bar": "met", "least_change_taken_as_resolved": "12%"}, "Young's modulus": {"bar": "missed, with an error in a change of 21% (23% among films), against a bar of 11% and 64% for predicting no change", "least_change_taken_as_resolved": "26%"}, "refractive index": {"bar": "missed, with an error in a change of 4.1% among films, against a bar of 3.5% and 19% for predicting no change", "least_change_taken_as_resolved": "7%"}, "dielectric constant κ": {"bar": "missed, with an error in a change of 37% (45% among films), against a bar of 15% and 90% for predicting no change", "least_change_taken_as_resolved": "57%"}, "Tauc gap": {"bar": "missed, with an error in a change of 23%, against a bar of 9% and 39% for predicting no change", "least_change_taken_as_resolved": "26%"}, "mean bond length": {"bar": "missed, with an error in a change of 2.7% among films, against a bar of 2% and 22% for predicting no change", "least_change_taken_as_resolved": "4%"}, "mean coordination number": {"bar": "missed, with an error in a change of 13% (15% among films), against a bar of 10% and 69% for predicting no change", "least_change_taken_as_resolved": "17%"}}}, "atoms_in_the_cell": {"Hf": 6, "O": 72, "Ta": 24}, "density_g_per_cm3": 7.794, "youngs_modulus_gpa": 105.259, "mean_coordination": 5.9, "mean_bond_length_angstrom": 1.995, "formation_energy_ev_per_atom": -3.133, "static_dielectric_constant": 18.251, "refractive_index": 2.095, "tauc_gap_ev": 4.779, "bulk_modulus_gpa": 82.422, "shear_modulus_gpa": 40.888, "electronic_dielectric_constant": 4.217, "hse06_gap_between_levels_at_gamma_ev": 4.921, "failures": [], "structure_from_the_learned_potential": {"cubic_cell_side_angstrom": 11.343, "positions_angstrom": {"Hf": [[4.789, 5.505, 2.818], [10.218, 11.168, 1.491], [4.084, 11.018, 6.087], [9.084, 3.088, 9.866], [3.43, 0.443, 9.56], [7.181, 6.463, 9.813]], "O": [[9.866, 6.118, 11.242], [1.987, 10.259, 9.86], [9.368, 7.632, 1.932], [3.955, 1.367, 2.72], [7.546, 10.579, 9.781], [5.692, 3.95, 7.181], [7.631, 8.896, 3.641], [10.642, 9.054, 9.103], [9.792, 9.084, 5.525], [3.833, 8.214, 10.439], [5.856, 1.297, 0.46], [5.099, 10.812, 9.913], [4.491, 6.51, 0.938], [2.205, 8.344, 1.403], [5.129, 9.749, 4.989], [2.689, 6.155, 3.161], [5.731, 3.65, 2.067], [2.4, 7.421, 8.439], [8.261, 2.765, 0.363], [6.731, 6.358, 2.66], [0.19, 1.531, 6.706], [9.776, 1.528, 2.557], [9.77, 3.289, 7.838], [1.06, 9.36, 7.382], [1.547, 2.355, 2.229], [0.443, 7.541, 10.61], [9.256, 0.795, 5.347], [6.73, 1.517, 3.596], [10.866, 3.614, 10.709], [4.436, 9.353, 7.631], [10.043, 9.653, 0.181], [4.345, 1.98, 8.715], [0.879, 11.31, 1.406], [2.757, 1.481, 11.114], [3.559, 10.509, 1.118], [0.138, 7.773, 3.542], [9.234, 4.832, 2.284], [5.928, 9.409, 0.742], [7.78, 9.659, 7.286], [5.662, 0.225, 7.389], [10.587, 4.754, 5.934], [3.271, 4.402, 1.279], [6.169, 8.177, 8.981], [8.679, 7.781, 9.069], [6.938, 2.71, 9.56], [2.152, 10.947, 5.249], [8.16, 11.221, 1.137], [10.162, 10.123, 3.07], [9.48, 1.228, 9.203], [4.912, 6.493, 4.557], [8.774, 3.454, 4.506], [4.736, 6.397, 7.139], [7.853, 7.581, 11.34], [11.067, 5.543, 8.798], [7.085, 5.161, 0.132], [10.363, 10.827, 7.318], [2.166, 5.204, 10.226], [9.23, 6.58, 4.354], [0.421, 4.66, 3.609], [7.866, 5.305, 6.576], [8.411, 5.005, 9.114], [5.839, 4.193, 4.548], [4.563, 1.525, 5.403], [5.099, 6.048, 9.629], [6.759, 7.386, 5.746], [0.876, 5.535, 1.259], [4.71, 8.211, 2.731], [3.486, 3.813, 3.748], [2.628, 0.26, 7.649], [9.995, 7.149, 7.056], [4.836, 3.683, 10.723], [7.706, 1.757, 7.126]], "Ta": [[0.21, 5.328, 10.575], [8.591, 1.716, 3.935], [6.048, 5.529, 5.976], [9.775, 8.049, 10.681], [9.965, 4.921, 4.132], [4.285, 7.588, 8.504], [9.616, 5.324, 7.434], [5.035, 2.431, 3.838], [3.878, 5.232, 10.94], [8.201, 6.186, 1.502], [2.556, 0.754, 1.449], [6.3, 10.04, 8.413], [9.614, 1.406, 7.318], [4.134, 8.66, 0.942], [9.542, 8.964, 7.407], [6.693, 10.964, 0.101], [1.961, 4.075, 2.621], [5.969, 8.243, 4.242], [1.24, 8.735, 9.2], [6.038, 2.319, 7.945], [9.546, 8.487, 3.756], [1.018, 11.173, 6.711], [1.315, 7.056, 2.338], [6.427, 3.116, 0.354]]}}, "structure_relaxed_by_dft": {"cubic_cell_side_angstrom": 11.184, "positions_angstrom": {"Hf": [[4.514, 5.606, 2.707], [10.182, 11.112, 1.433], [4.187, 10.84, 5.978], [8.802, 2.871, 9.512], [3.35, 0.604, 9.414], [7.122, 6.397, 9.851]], "O": [[9.581, 5.844, 10.993], [1.896, 10.316, 9.745], [9.945, 7.453, 1.647], [3.792, 1.351, 2.88], [7.436, 10.615, 9.988], [5.754, 4.102, 7.069], [7.709, 8.728, 3.305], [10.689, 8.683, 9.069], [9.691, 8.889, 5.538], [3.414, 8.247, 10.257], [5.678, 1.32, 0.684], [4.971, 10.796, 9.937], [4.288, 6.507, 0.802], [2.08, 8.434, 1.523], [5.295, 9.684, 4.802], [2.334, 6.15, 2.887], [5.527, 3.7, 2.036], [2.44, 7.18, 8.274], [8.118, 2.482, 0.224], [6.557, 6.37, 2.578], [0.128, 1.381, 6.233], [9.873, 1.565, 2.496], [9.703, 3.17, 7.564], [1.274, 9.222, 7.424], [1.484, 2.375, 2.196], [0.541, 7.428, 10.842], [8.881, 0.331, 5.168], [6.561, 1.604, 3.47], [10.636, 3.324, 10.376], [4.464, 9.285, 7.556], [9.654, 9.71, 0.104], [4.181, 2.13, 8.455], [0.944, 11.111, 1.308], [2.736, 1.654, 10.968], [3.558, 10.467, 1.149], [0.239, 7.652, 3.673], [8.805, 4.421, 2.301], [5.815, 9.285, 0.868], [7.739, 9.655, 7.461], [5.63, 0.247, 7.401], [10.622, 4.912, 5.759], [3.14, 4.374, 1.251], [6.039, 8.179, 9.185], [8.544, 7.775, 9.169], [6.741, 2.601, 9.328], [2.308, 10.603, 5.13], [7.954, 0.002, 1.796], [10.171, 10.002, 3.001], [9.235, 1.076, 8.821], [4.879, 6.45, 4.521], [8.816, 2.874, 4.531], [4.995, 6.495, 7.011], [7.814, 7.481, 0.278], [10.927, 5.527, 8.657], [7.047, 5.05, 0.241], [10.334, 10.596, 7.248], [2.027, 4.955, 10.004], [8.98, 6.448, 3.686], [0.074, 4.356, 3.52], [8.087, 5.016, 5.842], [8.138, 4.958, 8.763], [5.847, 4.159, 4.451], [4.668, 1.642, 5.52], [5.022, 5.995, 9.548], [6.918, 7.329, 5.487], [0.676, 5.264, 1.205], [4.503, 7.987, 2.715], [3.375, 3.924, 3.725], [2.618, 0.357, 7.472], [9.47, 7.018, 7.016], [4.782, 3.588, 10.538], [7.573, 1.84, 6.852]], "Ta": [[0.097, 5.03, 10.457], [8.425, 1.25, 3.637], [6.161, 5.496, 5.766], [9.72, 7.948, 10.744], [9.496, 4.62, 4.229], [4.293, 7.48, 8.371], [9.59, 5.163, 7.315], [4.926, 2.523, 3.831], [3.714, 5.073, 10.761], [8.248, 6.115, 1.728], [2.535, 0.881, 1.452], [6.212, 10.018, 8.59], [9.444, 1.268, 6.926], [3.951, 8.61, 0.964], [9.422, 8.831, 7.51], [6.629, 10.903, 0.477], [1.733, 4.138, 2.655], [6.035, 8.119, 4.012], [1.48, 8.588, 9.257], [5.872, 2.342, 7.647], [9.602, 8.4, 3.786], [1.105, 10.925, 6.533], [0.902, 7.112, 2.011], [6.336, 3.139, 0.389]]}}, "run_times": ["melt and quench on the learned potential PET-MAD-S 1.6 (with VASP's single points, to correct its pressure), 6 runs (102 atoms): 7,926 to 8,830 s each on 4 vCPUs (AMD EPYC).", "r²SCAN+rVV10 relaxation in VASP, 6 runs (102 atoms): 422 to 2,785 s each on 16 vCPUs (AMD EPYC, Intel Xeon).", "r²SCAN response to a field in VASP, 4 runs (102 atoms): 1,777 to 3,936 s each on 16 vCPUs (AMD EPYC, Intel Xeon).", "r²SCAN+rVV10 force constants in VASP, 4 runs (102 atoms): 563 to 966 s each on 16 vCPUs (AMD EPYC).", "r²SCAN+rVV10 elastic constants in VASP, 6 runs (102 atoms): 914 to 1,837 s each on 16 vCPUs (AMD EPYC).", "HSE06 levels in VASP, 4 runs (102 atoms): 333 to 420 s each on 16 vCPUs (AMD EPYC).", "r²SCAN optical spectrum in VASP, 4 runs (102 atoms): 875 to 1,148 s each on 16 vCPUs (AMD EPYC)."]}